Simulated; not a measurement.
{"formula": "MnCu4Sn", "space_group": "F-43m", "property": "relaxed structure and formation energy", "method": {"name": "r²SCAN", "program": "dft", "known_error": "On magnetic metals in our tests, it missed measured formation enthalpies by 0.08 eV per atom and volumes by 2% on average."}, "notes": ["A learned potential took the relaxation's first steps, and DFT finished it. No distortion of lower symmetry was looked for, except any that an order of spins or orbitals brings, so the crystal may be unstable against one.", "The values with spin–orbit coupling rest on a further run, with no atom moved and the spins started along c. All the others leave it out.", "The hull is built from a list of measured and predicted phases of these elements, in the same method. Most of those were relaxed by a learned potential and then loosely by DFT, which in a few left the potential's cell as it was.", "In our tests the cohesive energies of 22 transition metals missed by 0.4 eV per atom on average, and a compound carries its elements' errors in proportion.", "The states at the Fermi level are averaged over about 0.1 eV.", "The formation energy is relative to antiferromagnetic δ-Mn (lower in r²SCAN than its usual form), fcc Cu and grey Sn.", "Our list of phases has no other structure of this formula, so none was compared.", "r²SCAN puts grey tin, the reference for Sn, about 0.1 eV per atom too far below white tin, the metal (against the real difference in Mehl et al., arXiv:2010.07168). So a metal's formation energy can be about 0.1 eV too high for each Sn atom, as our fit to measured intermetallics also finds, with a wide scatter. That changes its energy above the hull only where elemental Sn is a competing phase.", "r²SCAN can give a metal moments that are too large, or that the real one lacks, and can choose the wrong order."], "caution": "Some of these results are doubtful; see the notes after them.", "structure": {"cell": {"a": 6.924}, "sites": [["Mn", "4a", 0, 0, 0], ["Cu", "16e", 0.6256, 0.6256, 0.6256], ["Sn", "4c", 0.25, 0.25, 0.25]], "relaxed_in": "r²SCAN", "before_relaxation": {"source": "a calculated one from the Materials Project", "space_group": "F-43m", "cell": {"a": 6.993}, "sites": [["Mn", "4a", 0, 0, 0], ["Cu", "16e", 0.6255, 0.6255, 0.6255], ["Sn", "4c", 0.25, 0.25, 0.25]]}}, "values": {"formation_energy_eV_per_atom": -0.039, "energy_above_hull_meV_per_atom": 5, "cohesive_energy_eV_per_atom": 3.72, "band_gap_eV": 0.0, "states_at_fermi_level_per_eV_per_atom": 0.15, "unenhanced_sommerfeld_coefficient_mJ_per_K2_per_mol_of_atoms": 0.35, "density_g_per_cm3": 8.56, "volume_Å3_per_atom": 13.83, "magnetic_order": "antiferromagnetic", "kind_of_order_is_decided_in_this_method": true, "net_moment_μB_per_formula_unit": 0.0, "formation_energy_with_spin_orbit_eV_per_atom": -0.037, "band_gap_with_spin_orbit_eV": 0.0, "states_at_fermi_level_with_spin_orbit_per_eV_per_atom": 0.15, "dimensions_of_bonding": 3, "is_polar": false, "nearest_neighbours_Å": {"Cu–Cu": 2.44, "Cu–Sn": 2.87, "Mn–Cu": 2.87}, "neighbours": {"Mn": "12 Cu at 2.87 Å and 4 Sn at 3.00 Å", "Cu": "6 Cu (3 at 2.44 and 3 at 2.46 Å), 3 Mn at 2.87 Å and 3 Sn at 2.87 Å [icosahedron]", "Sn": "12 Cu at 2.87 Å and 4 Mn at 3.00 Å"}, "lowest_mixture_of_other_formulas": [{"formula": "MnCuSn", "space_group": "F-43m", "share_of_atoms": 0.5, "formation_energy_eV_per_atom": -0.088, "structure_is_from": "our own calculations"}, {"formula": "Cu", "share_of_atoms": 0.5}], "energy_above_that_mixture_meV_per_atom": 5}, "measured": ["The measured magnetic order is antiferromagnetic, at 22 K, by neutron diffraction (Provino et al., Acta Materialia, 2013).", "The measured ordered moment of its Mn atoms is 4.7 μB, at 22 K, by neutron diffraction (Provino et al., Acta Materialia, 2013).", "The measured Néel temperature is 110 K (Provino et al., Acta Materialia, 2013).", "A real order can be non-collinear, or repeat over a longer distance than any of the few arrangements that are calculated.", "An ordered moment that is measured by neutrons includes the orbital part, and in an antiferromagnet is lowered by zero-point fluctuations of the spins, while a calculated one is the spin within a sphere."], "notes_on_the_results": {"notes": ["The relaxed crystal is itself among the listed phases, one from the Materials Project, and the Materials Project or the COD lists a sample in its space group.", "In its magnetic order, a distortion strains the crystal by up to 0.3%, which is averaged out in the structure that is given.", "Its electrons could fill whole bands, but these overlap the next by at least 0.91 eV."]}, "run_times": {"relaxation_and_ground_state": ["r²SCAN single point, 7 runs (spin-polarised): from 5 s (6 atoms, 5×5×5 k-mesh) to 36 s (12 atoms, 256 k-points, light settings) on 4 vCPUs (AMD EPYC), summing to 2.5 min.", "r²SCAN single point, 4 runs (spin-polarised): from 30 s (24 atoms, 128 k-points, light settings) to 3.2 min (12 atoms, 500 k-points) on 16 vCPUs, summing to 5.2 min.", "r²SCAN relaxation (6 atoms, 432 k-points, spin-polarised, 4 steps): 28 s on 4 vCPUs (AMD EPYC).", "r²SCAN relaxation, 2 runs (12 atoms, 256 k-points, spin-polarised, 5 steps): 33 to 85 s each on 16 vCPUs (AMD EPYC).", "r²SCAN single point with band energies (12 atoms, 500 k-points, bands at 154 k-points, spin-polarised): 48 s on 16 vCPUs (AMD EPYC).", "r²SCAN single point with density of states (12 atoms, 108 k-points, 864-point k-mesh for the density of states, spin-polarised): 36 s on 16 vCPUs (AMD EPYC).", "r²SCAN+SOC single point with density of states (12 atoms, 108 k-points, 864-point k-mesh for the density of states): 28 min on 16 vCPUs (Intel Xeon).", "Together these used 9.9 vCPU-hours."]}}